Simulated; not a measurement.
{"formula": "H2SeBr6", "space_group": "C2/c", "property": "effective masses", "method": {"name": "r²SCAN+rVV10 without spin–orbit coupling or phonons, as the bare bands' conductivity masses, averaged over each edge's carriers at 300 K", "program": "The DFT code and BoltzTraP2 26.3.1"}, "notes": ["A carrier's mass is the harmonic mean over directions.", "The distance to the next band is the least at one k-point, among the states within 0.1 eV of the edge.", "Coordinates of k are in the reciprocal axes of the conventional cell.", "The remaining notes are on the crystal's structure and ground state.", "The gap of a halide in r²SCAN+rVV10 is typically 25 to 35% too narrow, by our tests."], "caution": "Some of these results are doubtful; see the notes after them.", "structure": {"cell": {"a": 13.224, "b": 11.719, "c": 6.407, "beta": 101}, "sites": [["H", "8f", 0.1257, 0.0179, 0.3184], ["Se", "4e", 0, 0.6048, 0.25], ["Br", "8f", 0.1121, 0.2589, 0.637], ["Br", "8f", 0.1192, 0.4204, 0.1197], ["Br", "8f", 0.1298, 0.0914, 0.1394]], "relaxed_in": "r²SCAN+rVV10", "starting_structure": "a calculated one from the Alexandria database"}, "values": {"electron_mass_mₑ": 4.6, "electron_masses_by_direction_mₑ": {"at 4° from c": 2.6, "at 4° from the normal to the bc plane": 5.7, "along b": 11}, "electron_density_of_states_mass_mₑ": 4.8, "effective_density_of_conduction_states_at_300_K_per_cm3": 2.6e+20, "conduction_bottom_at": "Γ", "distance_to_the_next_conduction_band_eV": 0.0, "hole_mass_mₑ": 2.5, "hole_masses_by_direction_mₑ": {"along a": 1.2, "normal to the ab plane": 3.4, "along b": 20}, "hole_density_of_states_mass_mₑ": 5.9, "effective_density_of_valence_states_at_300_K_per_cm3": 3.6e+20, "valence_top_at": "near k = (0.01, 0.82, −0.07)", "distance_to_the_next_valence_band_eV": 0.01}, "ground_state": {"method": "r²SCAN+rVV10", "program": "dft", "energy_above_hull_meV_per_atom": 21, "magnetic_order": "none"}, "notes_on_the_results": {"on_the_method": {"known_error": "We have no test on bands as narrow as its electrons', whose masses depend strongly on the functional, and whose real carriers often hop as small polarons, while in our tests the holes' masses of nine semiconductors were 13% off HSE06's."}}, "run_times": {"this_property": ["r²SCAN+rVV10 single point with band energies, 6 runs (18 atoms, 24 k-points): from 7 s (bands at 42 k-points) to 44 s (bands at 320 k-points) on 16 vCPUs, summing to 2.1 min.", "r²SCAN+rVV10 single point with band energies (18 atoms, 24 k-points, bands at 1 k-point): 5 s on 4 vCPUs (AMD EPYC).", "BoltzTraP2, band interpolation and Boltzmann transport (18 atoms, 14 bands, 578 irreducible k-points): 21 s on 4 vCPUs (AMD EPYC).", "Together these used 35 vCPU-minutes."]}}